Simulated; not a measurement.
{"material": "Cmcm FeAl₆(001) on Fm-3m NbC(100)", "family": "joints between two conductors", "design": {"substrate": "NbC", "film": "FeAl6", "fit": 1}, "method": "One abrupt interface between two stoichiometric slabs in vacuum, at 0 K, with the film strained to the substrate. Each crystal was relaxed beforehand in r²SCAN+rVV10 in VASP. The learned potential PET-MAD ranked its faces and endings, and with D3 chose the arrangement, and but for a ferromagnet set the film's thinning and inner displacements and each slab's far face, which DFT holds as they are. r²SCAN+rVV10 in our DFT code (PAW, 480 eV, dipole correction) relaxed up to 6 Å on each side of the interface, and the same atoms of each slab alone, for up to three pairs of endings. The values are those of the pair with the highest work of separation less what its two cuts cost in the potential.", "check_against_measurements": {"summary": "The works were compared with published values for 30 pairs. The 6 pairs of solid elements, whose values rest on estimated surface energies, were 0.27 J/m² off (root mean square), but the 24 of a metal on a carbide, nitride or boride, mostly measured as liquid drops and then raised by 28% (the median by which the solid metals' calculated surface energies exceed their liquids' measured surface tensions), were 1.3 J/m² too high on average, and their differences hardly beat predicting none (1.15 against 1.26 J/m²). The work functions of 41 faces, nearly all of elements, were 0.31 eV off, and 0.11 eV too low on average. Works between other compounds, and the distance, are unchecked. About a fifth of the library was added after this comparison: most of its magnets, ordered alloys and semimetals, every crystal of over 24 atoms, and those with Pr, Nd or a noble gas.", "properties": {"work of separation": {"bar": "missed, with an error in a change of 1.18 J/m², against a bar of 0.45 and 1.44 for predicting no change", "least_change_taken_as_resolved": "1.45 J/m²"}, "contact potential": {"bar": "missed, with an error in a change of 0.41 eV, against a bar of 0.30 and 0.82 for predicting no change", "least_change_taken_as_resolved": "0.45 eV"}}}, "warnings": ["Nothing tests whether the two crystals would react, or whether this interface could be grown. Other faces, endings or oxygen contents can give very different values."], "caution": "Some of these results are doubtful; see the notes after them.", "substrate": {"formula": "NbC", "space_group": "Fm-3m", "lattice_lengths_A": [4.475, 4.475, 4.475], "face": "(100)", "cells_in_the_ending": 1, "outer_planes_before_relaxing": "NbC, NbC at 2.2 Å", "bare_work_function_eV": 3.71}, "film": {"formula": "FeAl6", "space_group": "Cmcm", "lattice_lengths_A": [7.368, 6.39, 8.665], "face": "(001)", "cells_in_the_ending": 1, "outer_planes_before_relaxing": "Al, FeAl₂ at 1.3 Å, Al at 2.6 Å", "bare_work_function_eV": 4.4}, "fit": "4 cells of FeAl₆(001) on 9 of NbC(100), with [1-10] along [011], in 90.1 Å² and 192 atoms; the film is strained by −0.8% and −3.5% in the plane and +2.2% along its normal", "values": {"work_of_separation_J_per_m2": 1.84, "shortest_distance_across_A": 1.83, "contact_potential_eV": 0.69}, "standard_errors": {}, "definitions": {"work_of_separation_J_per_m2": "The energy to part the interface into two relaxed slabs, with the film still strained.", "shortest_distance_across_A": "The shortest distance between an atom of the substrate and one of the film.", "contact_potential_eV": "The film's work function less the substrate's, on the bare faces that join."}, "search": ["the learned potential PET-MAD, with D3's dispersion, relaxed 30 placings of 3 pairs of endings, and has a work of separation of 2.32 J/m² for this one", "NbC ends, before relaxing and in one cell of its face, in NbC, NbC at 2.2 Å", "FeAl₆ ends, before relaxing and in one cell of its face, in Al, FeAl₂ at 1.3 Å, Al at 2.6 Å"], "other_endings": ["in the same DFT with FeAl₆ ending in Al, Al₂ at 0.9 Å, Al at 1.7 Å, which ranks 0.28 J/m² behind: contact potential +0.54 eV and work of separation 1.70 J/m²", "in the same DFT with FeAl₆ ending in Al₂, Al at 0.9 Å, FeAl₂ at 2.2 Å, which ranks 0.30 J/m² behind: contact potential +0.84 eV and work of separation 1.54 J/m²"], "bonding": "shortest distance across 1.83 Å (Fe–C, the film's atom first); contacts within 1.17 times their covalent radii and 0.7 Å of both atoms' shortest: Fe–C 1.1 per nm² at 1.83 Å, Al–C 8.9 per nm² at 1.98–2.21 Å, Al–Nb 1.1 per nm² at 3.22 Å, Fe–Nb 1.1 per nm² at 3.33 Å", "structure": {"cell_A": [[-9.493, 0.0, 0.0], [-3.164, -9.493, 0.0], [0.0, 0.0, 40.32]], "symbols": "Nb C Nb C Nb C Nb C Nb C Nb C Nb C Nb C Nb C Nb C Nb C Nb C Nb C Nb C Nb C Nb C Nb C Nb C Nb C Nb C Nb C Nb C Nb C Nb C Nb C Nb C Nb C Nb C Nb C Nb C Nb C Nb C Nb C Nb C Nb C Nb C Nb C Nb C Nb C Nb C Nb C Nb C Nb C Nb C Nb C Nb C Nb C Nb C Nb C Nb C Nb C Nb C Nb C Nb C Al Al Al Fe Al Al Al Al Al Al Fe Al Al Al Al Al Al Fe Al Al Al Al Al Al Fe Al Al Al Al Al Al Fe Al Al Al Al Al Al Fe Al Al Al Al Al Al Fe Al Al Al Al Al Al Fe Al Al Al Al Al Al Fe Al Al Al Al Al Al Fe Al Al Al Al Al Al Fe Al Al Al Al Al Al Fe Al Al Al", "substrate_atoms": 108, "positions_from_the_learned_potential_A": [[-7.91, -4.74, 7.62], [-9.49, -6.33, 7.4], [-9.49, -6.33, 9.74], [-7.91, -4.75, 9.69], [-7.91, -4.75, 11.94], [-9.49, -6.33, 11.94], [-9.49, -6.33, 14.23], [-7.91, -4.75, 14.16], [-7.88, -4.81, 16.4], [-9.5, -6.3, 16.45], [-9.45, -6.27, 18.64], [-7.9, -4.73, 18.59], [-7.91, -1.58, 7.62], [-9.49, -3.16, 7.4], [-9.49, -3.16, 9.74], [-7.91, -1.58, 9.69], [-7.91, -1.58, 11.94], [-9.49, -3.16, 11.94], [-9.49, -3.16, 14.2], [-7.9, -1.58, 14.17], [-7.87, -1.51, 16.41], [-9.48, -3.17, 16.39], [-9.48, -3.15, 18.45], [-7.91, -1.57, 18.67], [-4.74, -4.74, 7.62], [-6.32, -6.33, 7.4], [-6.33, -6.33, 9.74], [-4.74, -4.75, 9.69], [-4.75, -4.75, 11.94], [-6.33, -6.33, 11.94], [-6.33, -6.33, 14.22], [-4.74, -4.75, 14.22], [-4.73, -4.77, 16.51], [-6.31, -6.36, 16.48], [-6.31, -6.39, 18.64], [-4.78, -4.74, 18.7], [-4.74, -1.58, 7.62], [-6.32, -3.16, 7.4], [-6.33, -3.16, 9.74], [-4.74, -1.58, 9.69], [-4.75, -1.58, 11.94], [-6.33, -3.16, 11.94], [-6.33, -3.17, 14.19], [-4.75, -1.58, 14.16], [-4.74, -1.59, 16.4], [-6.33, -3.17, 16.39], [-6.36, -3.14, 18.49], [-4.75, -1.58, 18.58], [-7.91, -7.91, 7.62], [-9.49, -9.49, 7.4], [-6.33, -0.0, 9.74], [-7.91, -7.91, 9.69], [-7.91, -7.91, 11.94], [-6.33, -0.0, 11.94], [-9.49, -9.48, 14.24], [-7.91, -7.91, 14.21], [-7.97, -7.9, 16.48], [-9.47, -9.48, 16.49], [-9.44, -9.48, 18.68], [-7.89, -7.91, 18.83], [-11.07, -4.74, 7.62], [-3.16, -6.33, 7.4], [-3.16, -6.33, 9.74], [-11.07, -4.75, 9.69], [-1.58, -4.75, 11.94], [-3.16, -6.33, 11.94], [-3.15, -6.34, 14.2], [-11.08, -4.75, 14.17], [-1.64, -4.79, 16.44], [-3.16, -6.34, 16.49], [-3.22, -6.33, 18.72], [-11.07, -4.75, 18.61], [-1.58, -1.58, 7.62], [-3.16, -3.16, 7.4], [-3.16, -3.16, 9.74], [-1.58, -1.58, 9.69], [-1.58, -1.58, 11.94], [-3.16, -3.16, 11.94], [-3.16, -3.15, 14.18], [-1.58, -1.59, 14.14], [-1.6, -1.57, 16.37], [-3.16, -3.17, 16.38], [-3.16, -3.19, 18.54], [-1.57, -1.58, 18.51], [-4.74, -7.91, 7.62], [-6.32, -9.49, 7.4], [-3.16, -0.0, 9.74], [-4.74, -7.91, 9.69], [-4.75, -7.91, 11.94], [-6.33, -9.49, 11.94], [-6.32, -9.49, 14.22], [-4.74, -7.91, 14.22], [-4.7, -7.89, 16.5], [-6.34, -9.47, 16.44], [-3.18, -0.0, 18.53], [-4.74, -7.97, 18.86], [-11.07, -7.91, 7.62], [-12.65, -9.49, 7.4], [-9.49, -0.0, 9.74], [-11.07, -7.91, 9.69], [-11.08, -7.91, 11.94], [-9.49, -0.0, 11.94], [-3.16, -9.49, 14.23], [-11.07, -7.91, 14.22], [-11.05, -7.89, 16.54], [-12.65, -9.49, 16.44], [-9.49, -0.03, 18.57], [-11.07, -7.91, 18.79], [-4.31, -1.21, 32.83], [-10.41, -4.59, 32.92], [-2.05, -2.38, 32.16], [-0.76, -0.84, 30.61], [-2.39, -4.89, 30.58], [-4.46, -3.14, 30.8], [-2.05, -2.39, 29.45], [-10.24, -4.58, 28.46], [-4.41, -1.55, 28.45], [-3.11, -3.72, 27.55], [-4.37, -5.24, 26.25], [-2.73, -1.21, 26.25], [-10.18, -2.93, 26.25], [-3.12, -3.76, 24.9], [-4.62, -1.69, 23.9], [-10.2, -4.57, 24.05], [-2.12, -2.33, 23.08], [-0.63, -0.84, 22.07], [-11.02, -4.58, 20.58], [-4.6, -1.99, 20.55], [-1.79, -1.81, 20.44], [-3.52, -5.95, 32.83], [-9.62, -9.34, 32.92], [-10.75, -7.13, 32.16], [-9.47, -5.59, 30.61], [-7.93, -0.14, 30.58], [-3.66, -7.89, 30.8], [-10.75, -7.13, 29.45], [-9.45, -9.32, 28.46], [-3.61, -6.3, 28.45], [-11.81, -8.47, 27.55], [-0.41, -0.5, 26.25], [-11.44, -5.96, 26.25], [-9.39, -7.67, 26.25], [-11.73, -8.5, 25.01], [-3.64, -6.43, 24.2], [-9.32, -9.21, 24.12], [-10.69, -6.94, 23.27], [-9.35, -5.7, 21.82], [-11.26, -9.31, 22.47], [-3.56, -5.78, 21.75], [-10.95, -7.35, 20.74], [-9.06, -1.21, 32.83], [-5.66, -4.59, 32.92], [-6.8, -2.38, 32.16], [-5.51, -0.84, 30.61], [-7.14, -4.89, 30.58], [-9.2, -3.14, 30.8], [-6.8, -2.39, 29.45], [-5.49, -4.58, 28.46], [-9.15, -1.55, 28.45], [-7.85, -3.72, 27.55], [-9.11, -5.24, 26.25], [-7.48, -1.21, 26.25], [-5.44, -2.93, 26.25], [-7.8, -3.65, 24.83], [-9.19, -1.55, 24.17], [-5.56, -4.72, 24.07], [-6.29, -2.98, 22.2], [-5.79, -0.55, 21.92], [-7.62, -4.69, 20.56], [-9.19, -3.2, 22.07], [-7.82, -1.48, 20.66], [-8.27, -5.95, 32.83], [-4.87, -9.34, 32.92], [-6.01, -7.13, 32.16], [-4.72, -5.59, 30.61], [-3.18, -0.14, 30.58], [-8.41, -7.89, 30.8], [-6.01, -7.13, 29.45], [-4.7, -9.32, 28.46], [-8.36, -6.3, 28.45], [-7.06, -8.47, 27.55], [-5.16, -0.5, 26.25], [-6.69, -5.96, 26.25], [-4.65, -7.67, 26.25], [-6.94, -8.46, 24.87], [-8.13, -6.27, 23.92], [-4.58, -9.11, 23.98], [-6.15, -6.38, 21.96], [-5.11, -4.55, 20.48], [-6.49, -9.47, 22.12], [-8.3, -7.83, 20.94], [-4.32, -8.27, 20.91]], "relaxed_positions_A": [[-7.91, -4.74, 7.62], [-9.49, -6.33, 7.4], [-9.49, -6.33, 9.74], [-7.91, -4.75, 9.69], [-7.91, -4.75, 11.94], [-9.49, -6.33, 11.94], [-9.5, -6.33, 14.19], [-7.91, -4.75, 14.14], [-7.9, -4.76, 16.37], [-9.5, -6.33, 16.41], [-9.45, -6.28, 18.57], [-7.92, -4.73, 18.59], [-7.91, -1.58, 7.62], [-9.49, -3.16, 7.4], [-9.49, -3.16, 9.74], [-7.91, -1.58, 9.69], [-7.91, -1.58, 11.94], [-9.49, -3.16, 11.94], [-9.49, -3.17, 14.18], [-7.91, -1.58, 14.15], [-7.9, -1.54, 16.38], [-9.49, -3.17, 16.38], [-9.48, -3.14, 18.46], [-7.91, -1.55, 18.69], [-4.74, -4.74, 7.62], [-6.32, -6.33, 7.4], [-6.33, -6.33, 9.74], [-4.74, -4.75, 9.69], [-4.75, -4.75, 11.94], [-6.33, -6.33, 11.94], [-6.33, -6.32, 14.19], [-4.75, -4.75, 14.16], [-4.73, -4.76, 16.43], [-6.32, -6.34, 16.43], [-6.34, -6.38, 18.54], [-4.78, -4.74, 18.66], [-4.74, -1.58, 7.62], [-6.32, -3.16, 7.4], [-6.33, -3.16, 9.74], [-4.74, -1.58, 9.69], [-4.75, -1.58, 11.94], [-6.33, -3.16, 11.94], [-6.33, -3.16, 14.16], [-4.75, -1.58, 14.14], [-4.76, -1.57, 16.37], [-6.33, -3.17, 16.37], [-6.38, -3.15, 18.46], [-4.75, -1.58, 18.59], [-7.91, -7.91, 7.62], [-9.49, -9.49, 7.4], [-6.33, -0.0, 9.74], [-7.91, -7.91, 9.69], [-7.91, -7.91, 11.94], [-6.33, 0.0, 11.94], [-9.49, -9.48, 14.19], [-7.91, -7.91, 14.16], [-7.95, -7.9, 16.4], [-9.49, -9.48, 16.43], [-9.43, -9.51, 18.59], [-7.9, -7.92, 18.81], [-11.07, -4.74, 7.62], [-3.16, -6.33, 7.4], [-3.16, -6.33, 9.74], [-11.07, -4.75, 9.69], [-1.58, -4.75, 11.94], [-3.16, -6.33, 11.94], [-3.16, -6.34, 14.17], [-11.08, -4.75, 14.15], [-1.59, -4.78, 16.41], [-3.17, -6.34, 16.45], [-3.26, -6.32, 18.65], [-11.09, -4.75, 18.61], [-1.58, -1.58, 7.62], [-3.16, -3.16, 7.4], [-3.16, -3.16, 9.74], [-1.58, -1.58, 9.69], [-1.58, -1.58, 11.94], [-3.16, -3.16, 11.94], [-3.17, -3.17, 14.15], [-1.59, -1.58, 14.14], [-1.59, -1.59, 16.37], [-3.17, -3.17, 16.36], [-3.18, -3.16, 18.51], [-1.58, -1.58, 18.56], [-4.74, -7.91, 7.62], [-6.32, -9.49, 7.4], [-3.16, -0.0, 9.74], [-4.74, -7.91, 9.69], [-4.75, -7.91, 11.94], [-6.33, -9.49, 11.94], [-6.33, -9.49, 14.2], [-4.74, -7.91, 14.17], [-4.73, -7.91, 16.42], [-6.33, -9.49, 16.41], [-3.16, 0.01, 18.48], [-4.75, -7.93, 18.84], [-11.07, -7.91, 7.62], [-12.65, -9.49, 7.4], [-9.49, -0.0, 9.74], [-11.07, -7.91, 9.69], [-11.08, -7.91, 11.94], [-9.49, 0.0, 11.94], [-3.16, -9.49, 14.2], [-11.08, -7.91, 14.17], [-11.07, -7.9, 16.45], [-12.66, -9.49, 16.41], [-9.5, -0.04, 18.52], [-11.08, -7.89, 18.77], [-4.24, -1.19, 32.91], [-10.34, -4.57, 32.99], [-1.99, -2.36, 32.24], [-0.7, -0.82, 30.69], [-2.33, -4.87, 30.66], [-4.39, -3.13, 30.87], [-1.98, -2.37, 29.52], [-10.17, -4.56, 28.54], [-4.34, -1.53, 28.53], [-3.04, -3.71, 27.63], [-4.3, -5.23, 26.33], [-2.67, -1.19, 26.33], [-10.12, -2.91, 26.33], [-3.07, -3.76, 24.96], [-4.6, -1.66, 24.0], [-10.15, -4.56, 24.11], [-2.02, -2.22, 23.27], [-0.61, -0.81, 22.08], [-11.06, -4.59, 20.6], [-4.6, -2.03, 20.57], [-1.8, -1.83, 20.51], [-3.45, -5.94, 32.91], [-9.55, -9.32, 32.99], [-10.69, -7.11, 32.24], [-9.4, -5.57, 30.69], [-7.86, -0.12, 30.66], [-3.6, -7.87, 30.87], [-10.69, -7.12, 29.52], [-9.38, -9.31, 28.54], [-3.55, -6.28, 28.53], [-11.74, -8.45, 27.63], [-0.34, -0.48, 26.33], [-11.37, -5.94, 26.33], [-9.33, -7.66, 26.33], [-11.66, -8.47, 25.07], [-3.61, -6.42, 24.25], [-9.24, -9.11, 24.12], [-10.74, -6.89, 23.24], [-9.33, -5.68, 21.84], [-11.19, -9.28, 22.45], [-3.62, -5.76, 21.8], [-10.97, -7.33, 20.72], [-8.99, -1.19, 32.91], [-5.59, -4.57, 32.99], [-6.73, -2.36, 32.24], [-5.45, -0.82, 30.69], [-7.07, -4.87, 30.66], [-9.14, -3.13, 30.87], [-6.73, -2.37, 29.52], [-5.43, -4.56, 28.54], [-9.09, -1.53, 28.53], [-7.79, -3.71, 27.63], [-9.05, -5.23, 26.33], [-7.41, -1.19, 26.33], [-5.37, -2.91, 26.33], [-7.75, -3.66, 24.9], [-9.09, -1.51, 24.19], [-5.48, -4.67, 24.12], [-6.27, -2.99, 22.24], [-5.73, -0.59, 21.97], [-7.62, -4.65, 20.57], [-9.22, -3.19, 22.05], [-7.77, -1.5, 20.69], [-8.2, -5.94, 32.91], [-4.8, -9.32, 32.99], [-5.94, -7.11, 32.24], [-4.65, -5.57, 30.69], [-3.12, -0.12, 30.66], [-8.34, -7.87, 30.87], [-5.94, -7.12, 29.52], [-4.63, -9.31, 28.54], [-8.3, -6.28, 28.53], [-7.0, -8.45, 27.63], [-5.09, -0.48, 26.33], [-6.62, -5.94, 26.33], [-4.58, -7.66, 26.33], [-6.86, -8.45, 24.94], [-8.16, -6.32, 23.99], [-4.52, -9.06, 24.0], [-6.24, -6.33, 22.0], [-5.13, -4.58, 20.45], [-6.48, -9.47, 22.14], [-8.32, -7.85, 20.98], [-4.36, -8.24, 20.91]], "largest_force_eV_per_A": 0.067}, "notes_on_the_results": {"known_limit": "Where a line on other endings gives only their values, their warnings weren't printed. Such an ending may have a field, charge in its bands, next to no gap or rearranged atoms, as about half of those in a test of junctions did. ", "warnings": ["The interface has rearranged, moving an atom of Al in FeAl₆ by 2.2 Å. The work includes that, and another search could end elsewhere."]}, "run_times": ["structure search with the learned potential PET-MAD and D3 (192 atoms): 323 s on 16 vCPUs (AMD EPYC).", "r²SCAN+rVV10 relaxation of a slab in our DFT code, 7 runs (84 to 192 atoms): 40 to 578 s each on 16 vCPUs (AMD EPYC, Intel Xeon).", "r²SCAN+rVV10 single point of a slab in our DFT code, 7 runs (84 to 192 atoms): 26 to 837 s each on 16 vCPUs (AMD EPYC, Intel Xeon)."]}